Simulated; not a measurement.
{"formula": "Li3Mg2F7", "space_group": "Cmc2_1", "property": "orbital make-up of the electronic states", "method": {"name": "r²SCAN, with Löwdin's projections of the states", "program": "our DFT code", "known_error": "In our tests on 61 crystals, our DFT code and VASP agreed within 0.05 eV on a centre and 1 point on a share nine times in ten, but another choice of orbitals often changes a share by 10 to 60% of itself, and typically moves a centre by 0.1 eV, or by 0.3 for an early metal's d and 0.7 for a metal's p."}, "notes": ["Our DFT code projects the states on free atoms' orbitals, made orthogonal by Löwdin's method, and our own script averages over energy, so counts and shares are approximate.", "A shell's centre is the mean energy of the middle 80% of its filled states, over all its element's atoms, and its marks are the means around their 10% and 90% points. Its count includes its share of the bonds, so a formally empty shell has one too.", "What a shell has below the lowest energy that is counted, as in the 2s bands of N, O and F, is left out, so its count can be short.", "Energies are from the valence-band top, and states are counted down to −12 eV. A shell may have gaps between its marks, so its centre is a mean and needn't be a level. Weight in a distant band can pull a mark far out, and the centre too.", "The shares of the highest filled and the lowest empty state are means over any states that are degenerate with them. Those within 0.3 eV can differ, since a flatter band nearby can outweigh that state.", "The remaining notes are on the crystal's structure and ground state.", "The gap of a halide in r²SCAN is typically 25 to 35% too narrow, by our tests."], "caution": "Some of these results are doubtful; see the notes after them.", "values": {"filled_shells": {"F 2p": {"electrons_per_atom": 5.8, "centre_eV": -1.29, "lower_mark_eV": -2.7, "upper_mark_eV": -0.3}}, "shares_within_0.3_eV_of_the_valence_band_top_percent": {"F 2p": 99, "the rest": 1}, "shares_within_0.3_eV_of_the_conduction_band_bottom_percent": {"F 2p": 2, "the rest": 98}, "shares_of_the_highest_filled_state_percent": {"F 2p": 100}, "shares_of_the_lowest_empty_state_percent": {"the rest": 100}}, "structure": {"cell": {"a": 17.777, "b": 5.07, "c": 5.194}, "sites": [["Li", "4a", 0, 0.2484, 0], ["Li", "8b", 0.2031, 0.2738, 0.0788], ["Mg", "8b", 0.1048, 0.2476, 0.5297], ["F", "4a", 0, 0.1173, 0.6036], ["F", "8b", 0.0758, 0.4194, 0.2037], ["F", "8b", 0.1349, 0.0806, 0.8527], ["F", "8b", 0.2074, 0.3757, 0.453]], "relaxed_in": "r²SCAN", "starting_structure": "a calculated one from the Alexandria database"}, "ground_state": {"method": "r²SCAN", "program": "our DFT code", "energy_above_hull_meV_per_atom": 35, "magnetic_order": "none"}, "notes_on_the_results": {"notes": ["The rest of the states lies in shells that aren't named, such as most elements' outer s, or in no orbital, as between the atoms. At the conduction-band bottom it is so large that the named shells are a poor description. Most metals' empty p shells aren't projected on, so their neighbours' counts and shares take in part of that weight."]}, "run_times": {"this_property": ["Our DFT code, r²SCAN single point with density of states (24 atoms, 5×5×5 k-mesh, 1,584-point k-mesh for the density of states): 2.0 min on 16 vCPUs (Intel Xeon)."]}}